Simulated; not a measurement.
{"formula": "FeCu2Al3", "space_group": "Cmmm", "property": "electric field gradients and quadrupole couplings", "method": {"name": "r²SCAN", "program": "dft", "known_error": "In our tests on 74 crystals, none a known magnet or with a U, 83 quadrupole couplings lay typically 10% from the measured ones, but small ones can be far off, and in four salts with nearly degenerate d orbitals Fe's Mössbauer splittings were mostly 1.6 to 3 times too large."}, "notes": ["The gradients are for atoms at rest. Vzz is the tensor's principal value of largest size. A coupling is the size of eQVzz/h, for the isotope's tabulated quadrupole moment Q (Stone, IAEA, INDC(NDS)-0833, 2021). A site's number counts its element's sites in the structure's order.", "The gradients are those of the magnetic state, whose order, uneven filling of the orbitals or slight distortion can give a site a gradient or an asymmetry that the structure's symmetry forbids. Where it makes a site's atoms differ, the largest is given. An NQR line leaves out the hyperfine field of that order, which would split it.", "The remaining notes are on the crystal's structure and ground state.", "r²SCAN puts the magnetic metals Cr, Fe and Co too low in energy beside many of their compounds, so one that has been made can seem unstable, most of all where that element is among its competing phases.", "r²SCAN can give a metal moments that are too large, or that the real one lacks, and can choose the wrong order."], "caution": "Some of these results are doubtful; see the notes after them.", "values": {"sites": {"Fe": {"Vzz_1e21_V_per_m2": 1.75, "asymmetry": 0.18}, "Cu1": {"Vzz_1e21_V_per_m2": 1.85, "asymmetry": 0.3, "Vzz_axis": "along c", "isotope": "63Cu", "quadrupole_coupling_size_MHz": 9.85, "highest_NQR_line_MHz": 5.0}, "Cu2": {"Vzz_1e21_V_per_m2": -0.29, "asymmetry": 0.55, "Vzz_axis": "along a", "isotope": "63Cu", "quadrupole_coupling_size_MHz": 1.55, "highest_NQR_line_MHz": 0.813}, "Cu3": {"Vzz_1e21_V_per_m2": -2.16, "asymmetry": 0.05, "Vzz_axis": "along c", "isotope": "63Cu", "quadrupole_coupling_size_MHz": 11.5, "highest_NQR_line_MHz": 5.76}, "Al1": {"Vzz_1e21_V_per_m2": -1.18, "asymmetry": 0.83, "isotope": "27Al", "quadrupole_coupling_size_MHz": 4.18, "highest_NQR_line_MHz": 1.14}, "Al2": {"Vzz_1e21_V_per_m2": 0.87, "asymmetry": 0.6, "isotope": "27Al", "quadrupole_coupling_size_MHz": 3.08, "highest_NQR_line_MHz": 0.87}}}, "structure": {"cell": {"a": 4.149, "b": 12.493, "c": 5.834}, "sites": [["Fe", "4i", 0, 0.336, 0], ["Cu", "2a", 0, 0, 0], ["Cu", "2d", 0, 0, 0.5], ["Cu", "4j", 0, 0.3373, 0.5], ["Al", "4l", 0, 0.5, 0.2433], ["Al", "8n", 0, 0.1706, 0.2397]], "relaxed_in": "r²SCAN", "starting_structure": "a calculated one from the Alexandria database"}, "ground_state": {"method": "r²SCAN", "program": "dft", "energy_above_hull_meV_per_atom": 9, "magnetic_order": "antiferromagnetic"}, "notes_on_the_results": {"notes": ["At Cu2, a coarser mesh of k-points changes the gradient by 6%.", "By Löwdin's projections, Cu1's d orbitals hold 9.70 electrons, and dxy + dx²−y² − (dxz + dyz)/2 − dz² is −0.02, with z along the axis of Vzz; Cu2's d orbitals hold 9.72 electrons, and dxy + dx²−y² − (dxz + dyz)/2 − dz² is 0.00, with z along the axis of Vzz; Cu3's d orbitals hold 9.71 electrons, and dxy + dx²−y² − (dxz + dyz)/2 − dz² is +0.01, with z along the axis of Vzz. These counts move charge from anions to cations, so they compare only between sites with like neighbours, and to about 0.03 electron. A positive imbalance makes Vzz more positive, but uneven p orbitals, which aren't counted, often outweigh it.", "At Fe, Al1 and Al2, a coarser mesh of k-points may change the gradient by up to a quarter, or by 0.04 × 10²¹ V/m² where it is small.", "Where the asymmetry is near 1, Vzz's sign and axis say little."]}, "run_times": {"this_property": ["r²SCAN single point with electric field gradients, 2 runs (24 atoms, spin-polarised): 43 s (288 k-points) and 66 s (648 k-points) on 16 vCPUs (AMD EPYC).", "r²SCAN single point (24 atoms, 288 k-points, spin-polarised): 44 s on 16 vCPUs (AMD EPYC).", "Together these used 41 vCPU-minutes."]}}